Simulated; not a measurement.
{"formula": "Sc3VO7", "space_group": "C222_1", "property": "relaxed structure and formation energy", "method": {"name": "r²SCAN", "program": "dft", "known_error": "On oxides and halides in our tests, it missed measured formation enthalpies by 0.07 eV per atom and volumes by 1% on average. Its competing phases and elements may have used any of our builds. Put on one zero, their energies agreed within 0.13 meV per atom in nine of ten, but about one magnetic run in fifty ended in another state."}, "notes": ["The hull is built from a list of measured and predicted phases of these elements, in the same method. Most of those were relaxed by a learned potential and then loosely by DFT, which in a few left the potential's cell as it was.", "In our tests the cohesive energies of 22 transition metals missed by 0.4 eV per atom on average, and a compound carries its elements' errors in proportion.", "A label such as Sc1 counts that element's sites, in the structure's order.", "The formation energy is relative to hcp Sc (ferromagnetic in r²SCAN, unlike the real metal; the moments lower that metal by about 40 meV per Sc atom), bcc V and O₂ molecules.", "Our list of phases has no other structure of this formula, so none was compared.", "The gap in r²SCAN is typically 20 to 30% too narrow, by our tests."], "values": {"formation_energy_eV_per_atom": -3.395, "energy_above_hull_meV_per_atom": 70, "cohesive_energy_eV_per_atom": 6.73, "band_gap_eV": 1.81, "gap_is_direct": false, "least_direct_gap_eV": 1.93, "density_g_per_cm3": 4.12, "volume_Å3_per_atom": 10.92, "magnetic_order": "none", "dimensions_of_bonding": 3, "is_polar": false, "nearest_neighbours_Å": {"V–O": 1.73, "Sc–O": 2.04}, "neighbours": {"Sc1": "6 O (2 at 2.10, 2 at 2.16 and 2 at 2.28 Å) [distorted ScO₆ trigonal prism; 2 more O at 3.06 Å]", "Sc2": "7 O at 2.04 to 2.29 Å", "V": "6 O (2 at 1.73, 2 at 1.85 and 2 at 1.99 Å) [VO₆ octahedron, uneven bonds, angles 77 to 99°]", "O1 and O3": "4 Sc at 2.04 to 2.28 Å", "O2": "2 V at 1.85 Å (138° apart) and 2 Sc at 2.27 Å", "O4": "1 V at 1.73 Å and 2 Sc at 2.11 and 2.29 Å", "O5": "1 V at 1.99 Å and 3 Sc (2 at 2.10 and 1 at 2.22 Å)"}, "shortest_distances_of_other_pairs_Å": {"Sc–V": 3.17, "Sc–Sc": 3.25, "V–V": 3.45}, "lowest_mixture_of_other_formulas": [{"formula": "ScVO4", "space_group": "I4_1/amd", "share_of_atoms": 0.545, "formation_energy_eV_per_atom": -3.138, "structure_is_from": "the Materials Project"}, {"formula": "Sc2O3", "space_group": "Ia-3", "share_of_atoms": 0.455, "formation_energy_eV_per_atom": -3.857, "structure_is_from": "the Materials Project"}], "energy_above_that_mixture_meV_per_atom": 70}, "structure": {"cell": {"a": 7.125, "b": 9.779, "c": 6.895}, "sites": [["Sc", "4a", 0.0582, 0, 0], ["Sc", "8c", 0.2294, 0.2712, 0.7621], ["V", "4a", 0.5133, 0, 0], ["O", "4b", 0, 0.1265, 0.25], ["O", "4b", 0, 0.5685, 0.25], ["O", "4b", 0, 0.8539, 0.25], ["O", "8c", 0.1711, 0.3713, 0.0558], ["O", "8c", 0.2049, 0.3735, 0.4761]], "relaxed_in": "r²SCAN", "before_relaxation": {"source": "a guess, made by putting other elements into a known structure and scaling its cell", "space_group": "C222_1", "cell": {"a": 7.049, "b": 9.884, "c": 7.029}, "sites": [["Sc", "4a", 0.0265, 0, 0], ["Sc", "8c", 0.232, 0.2662, 0.7529], ["V", "4a", 0.5031, 0, 0], ["O", "4b", 0, 0.1293, 0.25], ["O", "4b", 0, 0.5737, 0.25], ["O", "4b", 0, 0.8603, 0.25], ["O", "8c", 0.1903, 0.3711, 0.0396], ["O", "8c", 0.2061, 0.3758, 0.4693]]}}, "notes_on_the_results": {"notes": ["DFT reaches this structure both by itself and after a learned potential has taken the relaxation's first steps. No distortion of lower symmetry was looked for, except any that an order of spins or orbitals brings, so the crystal may be unstable against one.", "Through its 6 O, Sc1 shares edges with 6 Sc and 1 V, and corners with 4 Sc (Sc–O–Sc 114 to 124°). Through its 7 O, Sc2 shares edges with 5 Sc and 2 V, and corners with 3 Sc and 2 V. Through its 6 O, V shares edges with 5 Sc, and corners with 4 Sc and 2 V (V–O–V 138°).", "No moments survive from a start with parallel spins.", "The band gap is indirect, from the zone-boundary point k = (0, 1, 0) to Γ. The least direct gap lies at Γ. Here k is in the reciprocal axes of the conventional cell."]}, "run_times": {"relaxation_and_ground_state": ["The learned potential PET-OMat, first guess at the structure, which DFT may not use (22 atoms): 12 s on 4 vCPUs (AMD EPYC).", "r²SCAN single point, 3 runs (22 atoms): from 27 s (48 k-points, spin-polarised) to 40 s (180 k-points) on 4 vCPUs (AMD EPYC), summing to 1.7 min.", "r²SCAN relaxation (22 atoms, 48 k-points, 6 steps): 11 s on 16 vCPUs (AMD EPYC).", "r²SCAN relaxation (22 atoms, 36 k-points, 7 steps): 25 s on 4 vCPUs (AMD EPYC).", "r²SCAN single point with band energies (22 atoms, 48 k-points, bands at 70 k-points): 14 s on 16 vCPUs (AMD EPYC).", "r²SCAN single point with band energies (22 atoms, 48 k-points, bands at 8 k-points): 19 s on 4 vCPUs (AMD EPYC).", "Together these used 17 vCPU-minutes."]}}